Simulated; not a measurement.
{"formula": "Ta2RhGa3", "space_group": "P6_3/mmc", "property": "plasma frequency and Fermi velocity", "method": {"name": "r²SCAN", "program": "The DFT code and BoltzTraP2 26.3.1", "known_error": "In our tests on 28 metals, its plasma frequencies missed the measured ones by 13% in the median and were mostly too high, most of all in the magnets Fe and FeSn, at 1.7 and 2.6 times the measured."}, "notes": ["BoltzTraP2 interpolated the bands from 630 irreducible k-points. The sums over the Fermi surface are at 300 K, without spin–orbit coupling. The plasma frequency is Drude's, unscreened. All electrons are taken to have one mean free path λ, which isn't calculated. Correlations that make electrons heavier are left out."], "structure": {"cell": {"a": 5.119, "c": 7.969}, "sites": [["Ta", "4f", "1/3", "2/3", 0.0703], ["Rh", "2a", 0, 0, 0], ["Ga", "6h", 0.8285, 0.657, 0.25]], "relaxed_in": "r²SCAN", "starting_structure": "a calculated one from the Alexandria database"}, "values": {"plasma_frequency_eV": 3.15, "rms_fermi_velocity_1e5_m_per_s": 3.36, "resistivity_times_mean_free_path_1e-16_ohm_m2": 18.1, "lowest_plasma_frequency_eV": 2.84, "highest_plasma_frequency_eV": 3.7, "resistivity_times_mean_free_path_along_best_axis_1e-16_ohm_m2": 12.9, "resistivity_times_mean_free_path_along_worst_axis_1e-16_ohm_m2": 22.7}, "ground_state": {"method": "r²SCAN", "program": "dft", "energy_above_hull_meV_per_atom": 44, "magnetic_order": "none"}, "notes_on_the_results": {"notes": ["The plasma frequency is 2.84 eV in the ab plane and 3.70 along c, with a root mean square of 3.15. On their own k-mesh, these sums have 0.51 states per eV and atom at the Fermi level.", "The resistivity times λ is 22.7 × 10⁻¹⁶ Ω m² in the ab plane and 12.9 along c, with a harmonic mean of 18.1."]}, "run_times": {"this_property": ["r²SCAN single point with band energies (12 atoms, 320 k-points, bands at 48 k-points): 17 s on 4 vCPUs (AMD EPYC).", "r²SCAN single point with band energies, 6 runs (12 atoms, 320 k-points): from 8 s (bands at 259 k-points) to 40 s (bands at 320 k-points) on 16 vCPUs, summing to 2.2 min.", "BoltzTraP2, band interpolation and Boltzmann transport, 4 runs (12 atoms, 5 bands): from 3 s (48 irreducible k-points) to 5 s (630 irreducible k-points) on 4 vCPUs (AMD EPYC), summing to 15 s.", "Together these used 37 vCPU-minutes."]}}